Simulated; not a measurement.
{"formula": "PbBAsO5", "space_group": "P3_1", "property": "refractive index and optical absorption", "method": {"name": "r²SCAN by independent particles, moved to HSE06's gap, without excitons, local fields, phonons or spin–orbit coupling", "program": "dft", "known_error": "In our tests on 54 crystals with direct gaps over 1.2 eV, it missed the refractive index measured below the gap by 3% on average, while Abbe numbers were about a quarter too high, and absorption near the edge was often only half the measured."}, "notes": ["If p, d or f levels of Pb form a band edge, spin–orbit coupling mixes them, which can brighten a weak or forbidden transition, though not one that parity forbids.", "The onsets share the error of HSE06's gap. In our tests on 56 compounds of Tl, Pb or Bi, HSE06 without spin–orbit coupling missed the measured gap by 0.5 eV on average, and was usually too wide.", "Coordinates of k are in the reciprocal axes of the conventional cell.", "The remaining notes are on the crystal's structure and ground state.", "The gap in r²SCAN is typically 20 to 30% too narrow, by our tests.", "With spin–orbit coupling a gap in r²SCAN is usually too narrow, so it needn't be nearer the real one than the gap without."], "caution": "Some of these results are doubtful; see the notes after them.", "values": {"refractive_index_at_long_wavelengths": 1.9, "electronic_permittivity": 3.61, "refractive_index_at_589_nm": 1.93, "refractive_index_at_589_nm_by_polarisation": {"across c": 1.92, "along c": 1.96}, "birefringence_at_long_wavelengths": 0.037, "birefringence_at_589_nm": 0.039, "abbe_number": 37, "onset_of_direct_absorption_at_1_per_μm_eV": 5.48, "onset_above_band_gap_eV": 0.21, "onset_of_direct_absorption_at_10_per_μm_eV": 5.6, "direct_absorption_at_589_nm_per_μm": 0, "efficiency_of_an_ideal_solar_cell_0.5_μm_thick_by_direct_absorption_percent": 0.0}, "structure": {"cell": {"a": 7.157, "c": 6.932}, "sites": [["Pb", "3a", 0.0029, 0.3994, 0], ["B", "3a", 0.1064, 0.0932, 0.3545], ["As", "3a", 0.0042, 0.4066, 0.4994], ["O", "3a", 0.0533, 0.0079, 0.548], ["O", "3a", 0.1321, 0.3174, 0.3435], ["O", "3a", 0.1634, 0.5879, 0.6609], ["O", "3a", 0.337, 0.1538, 0.3082], ["O", "3a", 0.5326, 0.3954, 0.6831]], "relaxed_in": "r²SCAN", "starting_structure": "a calculated one from the Materials Project"}, "ground_state": {"method": "r²SCAN", "program": "dft", "energy_above_hull_meV_per_atom": 3, "magnetic_order": "none"}, "notes_on_the_results": {"notes": ["Every transition is moved up by 0.93 eV, which makes the least direct gap 5.48 eV, as in HSE06. The band gap in HSE06 is 5.27 eV, and without phonons nothing is absorbed between the two.", "The transition across r²SCAN's least direct gap, at a point near k = (0.47, 0.01, 0.43), is weak: its Kane energy 2|p|²/m is 0.84 eV, as a mean over polarisations (1.1 across c and 0.32 along c). The first transition at that point whose mean Kane energy is 1 eV or more lies 0.12 eV higher.", "The polarisations' onsets lie close together: their spread, from where one reaches 1 per μm to where all do, is 0.02 eV.", "Up to 12 eV, the mean ε₂, smoothed, has peaks of 4.9 at 7.8 eV and 4.6 at 8.6 eV.", "Spin–orbit coupling, which is left out, narrows the least direct gap by 0.36 eV, and may move the onsets by as much."]}, "run_times": {"this_property": ["HSE06 single point with band energies (24 atoms, 18 k-points, bands at 4 k-points): 43 s on 16 vCPUs (AMD EPYC).", "r²SCAN single point with independent-particle optics, 2 runs (24 atoms, 4×4×4 k-mesh): 32 s (1 k-point for the optics, 44 empty bands) and 12 min (68 empty bands) on 4 vCPUs (AMD EPYC).", "Together these used 62 vCPU-minutes."]}}